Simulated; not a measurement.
{"material": "amorphous SiO₂/largely crystalline HfO₂ with an oxide layer of 75% Sc and 25% Gd", "family": "dipole layers between amorphous silica and largely crystalline hafnia", "design": {"dopant": "Sc", "codopant": "Gd", "share": 25}, "added_cations_1e14_per_cm2": {"Gd": 1.81, "Sc": 5.44}, "method": "Learned potentials made this structure. NEP89 quenched the two films, and PET-MAD relaxed them, and then, with every mass set to 25 u, melted the middle of the stack at 5000 K, held it at 3200 K for 4.5 ps, cooled it to 1400 K in 9 ps and then to 100 K, and relaxed it. r²SCAN in VASP at 420 eV (PAW, Γ point, dipole correction) then relaxed it for up to 12 steps, towards 0.12 eV/Å. Atoms tagged 0 stayed where the potentials put them, and those tagged 2 moved as one body. A threshold shift is the vacuum step of a blank, which is the same stack with a layer of HfO₂, less this stack's. The learned potential is poor for open 4f shells, so it melted Y in place of Gd, and only the DFT relaxation tells the two apart. There Gd is trivalent, with its 4f electrons held in the core, so their levels are left out of the gap. Our DFT code has no PAW file of Eu, Gd or Yb with 4f in the core, so VASP calculated these cells. The undoped ones are our DFT code's.", "check_against_measurements": "This method missed its check: for six elements, differences between mean shifts were 0.32 V off, where 0.25 was allowed and predicting no change gives 0.44. That supports a large change's direction, and not its size. The other quantities are unchecked. Measured with Gd alone, in other stacks: about −0.35 V from a cap of unknown dose, though +0.11 V without the gate's silicon overlayer (Caraveo-Frescas et al., Applied Physics Letters, 2012). Measured with Sc alone, in other stacks: −0.05 V for a whole film of its oxide, with fixed charge taken out (Adachi et al., ECS Transactions 11(4), 157, 2007).", "limits": "There is no silicon channel, gate metal or fixed charge, and the layer was put at the interface by hand. The potentials have no explicit long-range electrostatics. PET-MAD's energies favour large dipoles more than r²SCAN's do, so it probably exaggerates differences between layers. The slab's free faces can set its gap. The melt's height is fixed by an assumed volume for each oxide, which the added thickness mostly repeats.", "note": "This is one small glass. Its step scatters from glass to glass by 0.6 to 1.2 V, depending on the layer, so only the mean of many is a prediction. A state's shares are of its weight inside VASP's PAW spheres, and another division would give other shares.", "zero_of_the_shifts": "The blank only adds HfO₂ to HfO₂, which should shift nothing, yet its vacuum step lies 0.26 ± 0.05 V from that of the stack with no layer, for an unknown cause. So the zero of these shifts is unsure by about that much, and those from the blank were mostly more negative than the measured ones.", "threshold_shift_of_all_cells_V": {"mean": -0.302, "standard_error": 0.073, "cells": 128, "mean_from_the_stack_with_no_layer": -0.037}, "r2SCAN": {"vacuum_step_hafnia_less_silica_eV": -1.926, "slab_gap_eV": 4.064, "highest_filled_state_shares": {"O": 0.98, "Si": 0.01, "Hf": 0.0, "Sc": 0.0, "Gd": 0.01}, "lowest_empty_state_shares": {"O": 0.16, "Si": 0.0, "Hf": 0.48, "Sc": 0.33, "Gd": 0.03}, "threshold_shift_V": 0.631, "largest_force_left_eV_per_angstrom": 0.362, "dopants": {"Gd": {"effective_coordination_number": 3.91, "oxygen_bond_angstrom": 2.239, "share_of_its_oxygens_on_Si": 0.67, "share_of_its_oxygens_on_Hf": 0.44}, "Sc": {"effective_coordination_number": 5.24, "oxygen_bond_angstrom": 2.102, "share_of_its_oxygens_on_Si": 0.39, "share_of_its_oxygens_on_Hf": 0.79}}, "Si_O_Si_bridges": 39, "oxygens_on_one_Si": 18, "O_O_bonds": 0}, "structure_from_the_learned_potentials": {"cell_angstrom": [10.5, 10.5, 29.0], "elements": "O O Si O O O O Si O O O Si O O O Si O Si Si O O O O O O O Si O Si Si O O O Si O O Si O Si O Si O O O O Si O O Si O Si O O O O Si O O Si O O Si Si O O Si Si O Si Si O O O O Hf O O O O O O O O O Hf Hf O Hf Hf O O Hf O Hf O O O Hf O Hf Hf O O O O O O Hf Hf O O O Hf Hf O O Hf O Hf O O Hf O O O Hf O O O O Hf Hf O Hf O O O Hf O O O O Hf Hf Sc Gd O O O O O O Sc Sc O O O O O Gd Sc O Sc Sc", "tags": "10001001100001100100101100100110101011111001100111110011100001001111001122121112221222121112211211212121222122111212121122221221111222112111212111111111111111111111", "positions_angstrom": [[6.337, 9.093, 10.028], [10.329, 9.98, 5.603], [3.38, 1.358, 6.306], [6.757, 5.049, 8.5], [0.99, 9.332, 9.88], [6.169, 8.656, 5.802], [4.841, 9.188, 7.985], [3.885, 6.448, 11.354], [4.621, 7.48, 12.418], [3.032, 5.545, 5.378], [8.821, 7.913, 5.679], [7.364, 7.682, 6.346], [7.902, 3.769, 6.531], [8.11, 7.262, 10.446], [5.649, 2.191, 12.501], [0.332, 0.782, 6.421], [10.494, 8.426, 7.711], [4.107, 2.085, 9.351], [10.331, 9.633, 8.8], [9.469, 2.91, 8.527], [9.342, 4.957, 10.488], [4.723, 3.605, 9.127], [1.178, 4.704, 14.235], [5.319, 0.964, 9.562], [10.488, 4.592, 6.823], [1.016, 7.548, 5.412], [10.172, 3.682, 9.85], [3.54, 8.05, 6.04], [9.413, 3.357, 6.966], [5.106, 8.627, 13.421], [8.201, 2.485, 13.1], [0.295, 0.471, 8.024], [0.059, 2.607, 10.954], [10.304, 8.426, 6.081], [4.997, 5.939, 10.292], [1.853, 0.997, 5.985], [2.302, 8.876, 10.702], [4.106, 8.808, 14.737], [4.928, 0.989, 13.244], [8.892, 5.146, 15.252], [9.328, 1.454, 13.817], [9.912, 2.078, 6.099], [6.963, 6.157, 6.042], [6.657, 4.054, 11.165], [0.963, 4.522, 9.286], [3.625, 4.202, 6.144], [1.872, 6.428, 7.543], [9.791, 0.118, 12.97], [7.681, 8.434, 9.429], [3.654, 9.603, 10.233], [5.823, 4.613, 9.8], [6.408, 4.278, 13.99], [3.558, 1.579, 7.913], [3.666, 2.724, 5.454], [3.315, 1.125, 13.463], [5.04, 9.871, 9.441], [1.584, 6.958, 18.997], [4.324, 0.111, 5.839], [2.386, 6.914, 6.059], [5.187, 4.408, 6.511], [7.48, 7.823, 7.945], [9.069, 6.318, 11.317], [4.714, 9.126, 6.384], [2.556, 3.998, 7.367], [2.656, 7.295, 10.686], [9.354, 4.459, 16.672], [6.82, 3.307, 12.645], [0.331, 2.117, 14.083], [6.7, 4.818, 6.888], [1.29, 4.928, 7.779], [8.772, 0.943, 15.316], [8.846, 9.589, 9.414], [6.336, 5.725, 23.558], [1.086, 8.479, 21.798], [8.864, 7.744, 16.654], [1.078, 5.751, 21.606], [10.481, 8.9, 17.048], [5.425, 0.877, 14.79], [9.873, 4.634, 19.912], [4.59, 8.481, 21.786], [4.589, 0.506, 21.601], [6.336, 0.475, 23.554], [8.389, 5.803, 12.724], [2.834, 5.726, 23.552], [9.839, 9.599, 22.095], [8.084, 1.762, 23.19], [2.581, 9.56, 19.833], [8.085, 7.011, 23.188], [1.104, 5.066, 18.879], [3.214, 4.707, 19.764], [10.408, 5.57, 17.249], [4.586, 1.764, 23.184], [4.585, 3.23, 21.795], [5.197, 4.247, 15.781], [9.017, 7.195, 18.64], [9.836, 8.164, 23.622], [1.867, 9.513, 12.154], [1.781, 1.155, 19.721], [6.334, 8.166, 23.61], [4.909, 6.02, 19.461], [4.586, 7.016, 23.179], [9.367, 7.774, 14.669], [6.334, 2.916, 23.619], [6.686, 7.024, 19.6], [1.082, 3.227, 21.795], [9.833, 5.722, 23.558], [8.092, 8.476, 21.797], [3.631, 3.287, 18.292], [9.831, 4.346, 22.088], [9.833, 2.914, 23.615], [6.2, 9.772, 19.862], [7.614, 9.245, 17.276], [0.419, 8.876, 13.454], [2.832, 4.347, 22.088], [0.764, 0.322, 18.336], [2.839, 8.166, 23.609], [5.314, 7.877, 16.294], [9.839, 0.474, 23.567], [1.514, 3.241, 15.523], [2.243, 4.25, 17.197], [2.833, 2.915, 23.615], [2.839, 9.598, 22.084], [8.092, 0.5, 21.61], [4.587, 5.751, 21.602], [5.283, 2.585, 16.968], [1.084, 1.762, 23.187], [2.84, 0.474, 23.552], [4.519, 7.78, 18.248], [7.014, 6.772, 16.345], [3.686, 1.296, 18.986], [8.065, 5.439, 19.405], [6.336, 4.347, 22.089], [8.082, 3.223, 21.795], [1.083, 7.013, 23.186], [9.729, 9.356, 20.011], [4.852, 10.001, 17.0], [8.083, 5.75, 21.606], [0.715, 8.705, 18.911], [4.586, 6.229, 15.37], [3.533, 3.807, 14.96], [1.081, 0.504, 21.606], [3.325, 5.288, 12.293], [6.342, 9.599, 22.084], [4.464, 9.794, 18.978], [3.256, 0.15, 15.28], [1.539, 1.445, 11.931], [1.624, 2.963, 19.159], [3.033, 1.978, 10.53], [8.075, 4.353, 17.666], [1.475, 7.247, 14.037], [5.278, 10.022, 12.618], [6.41, 8.108, 14.249], [7.314, 6.226, 14.301], [7.86, 8.699, 19.438], [1.301, 9.94, 14.939], [6.296, 4.546, 19.956], [4.829, 4.958, 17.738], [10.288, 7.17, 12.017], [2.152, 1.467, 16.306], [6.69, 0.792, 16.437], [2.889, 5.796, 14.102], [10.213, 3.081, 16.527], [0.265, 0.437, 16.329], [10.287, 6.031, 13.865]]}, "structure_after_r2SCAN": {"cell_angstrom": [10.5, 10.5, 29.0], "elements": "O O Si O O O O Si O O O Si O O O Si O Si Si O O O O O O O Si O Si Si O O O Si O O Si O Si O Si O O O O Si O O Si O Si O O O O Si O O Si O O Si Si O O Si Si O Si Si O O O O Hf O O O O O O O O O Hf Hf O Hf Hf O O Hf O Hf O O O Hf O Hf Hf O O O O O O Hf Hf O O O Hf Hf O O Hf O Hf O O Hf O O O Hf O O O O Hf Hf O Hf O O O Hf O O O O Hf Hf Sc Gd O O O O O O Sc Sc O O O O O Gd Sc O Sc Sc", "tags": "10001001100001100100101100100110101011111001100111110011100001001111001122121112221222121112211211212121222122111212121122221221111222112111212111111111111111111111", "positions_angstrom": [[6.311, 9.132, 10.023], [10.329, 9.98, 5.603], [3.38, 1.358, 6.306], [6.757, 5.049, 8.5], [0.96, 9.399, 9.929], [6.169, 8.656, 5.802], [4.841, 9.188, 7.985], [3.854, 6.415, 11.267], [4.59, 7.494, 12.262], [3.032, 5.545, 5.378], [8.821, 7.913, 5.679], [7.364, 7.682, 6.346], [7.902, 3.769, 6.531], [8.066, 7.323, 10.391], [5.43, 2.174, 12.282], [0.332, 0.782, 6.421], [10.494, 8.426, 7.711], [4.083, 2.102, 9.342], [10.331, 9.633, 8.8], [9.469, 2.91, 8.527], [9.293, 5.006, 10.316], [4.723, 3.605, 9.127], [1.033, 4.516, 13.823], [5.263, 0.963, 9.588], [10.488, 4.592, 6.823], [1.016, 7.548, 5.412], [10.148, 3.699, 9.822], [3.54, 8.05, 6.04], [9.413, 3.357, 6.966], [5.008, 8.643, 13.285], [7.996, 2.294, 12.935], [0.295, 0.471, 8.024], [-0.042, 2.653, 10.978], [10.304, 8.426, 6.081], [4.999, 5.938, 10.236], [1.853, 0.997, 5.985], [2.267, 8.797, 10.695], [4.0, 8.808, 14.59], [4.734, 0.997, 13.083], [8.608, 4.878, 14.835], [9.071, 1.254, 13.667], [9.912, 2.078, 6.099], [6.963, 6.157, 6.042], [6.648, 3.996, 11.064], [0.976, 4.498, 9.285], [3.625, 4.202, 6.144], [1.872, 6.428, 7.543], [9.594, -0.101, 12.892], [7.648, 8.498, 9.397], [3.589, 9.579, 10.217], [5.818, 4.612, 9.763], [6.221, 4.166, 13.799], [3.558, 1.579, 7.913], [3.666, 2.724, 5.454], [3.122, 1.109, 13.327], [4.991, 9.873, 9.447], [1.108, 6.922, 18.613], [4.324, 0.111, 5.839], [2.386, 6.914, 6.059], [5.187, 4.408, 6.511], [7.48, 7.823, 7.945], [9.006, 6.325, 11.18], [4.714, 9.126, 6.384], [2.556, 3.998, 7.367], [2.609, 7.225, 10.568], [8.929, 4.3, 16.318], [6.667, 3.198, 12.501], [0.074, 1.89, 14.036], [6.7, 4.818, 6.888], [1.29, 4.928, 7.779], [8.487, 0.809, 15.174], [8.831, 9.633, 9.38], [5.827, 5.622, 23.144], [0.577, 8.376, 21.383], [8.633, 7.458, 16.427], [0.569, 5.648, 21.192], [9.972, 8.888, 16.829], [5.258, 0.931, 14.619], [9.362, 4.505, 19.524], [4.081, 8.378, 21.371], [4.08, 0.403, 21.186], [5.827, 0.372, 23.139], [8.25, 5.777, 12.513], [2.325, 5.624, 23.138], [9.33, 9.496, 21.681], [7.575, 1.659, 22.776], [2.132, 9.517, 19.508], [7.576, 6.908, 22.773], [0.638, 5.025, 18.555], [2.686, 4.617, 19.37], [9.81, 5.578, 16.902], [4.077, 1.661, 22.77], [4.076, 3.127, 21.381], [5.087, 4.244, 15.638], [8.593, 7.052, 18.451], [9.327, 8.061, 23.208], [1.819, 9.306, 12.188], [1.368, 1.188, 19.408], [5.825, 8.063, 23.195], [4.381, 5.951, 19.096], [4.077, 6.913, 22.765], [9.188, 7.59, 14.495], [5.825, 2.813, 23.205], [6.195, 6.879, 19.173], [0.573, 3.124, 21.38], [9.324, 5.619, 23.144], [7.583, 8.373, 21.383], [3.118, 3.194, 17.761], [9.322, 4.243, 21.673], [9.324, 2.811, 23.201], [5.764, 9.698, 19.529], [7.029, 8.915, 16.942], [0.304, 8.712, 13.42], [2.323, 4.244, 21.673], [0.408, 0.279, 18.04], [2.33, 8.062, 23.194], [5.226, 7.893, 16.116], [9.33, 0.37, 23.152], [1.207, 3.203, 15.251], [1.69, 4.393, 16.851], [2.324, 2.812, 23.2], [2.33, 9.495, 21.67], [7.582, 0.397, 21.195], [4.078, 5.648, 21.188], [4.993, 2.56, 16.803], [0.575, 1.659, 22.772], [2.331, 0.371, 23.137], [4.124, 7.78, 17.935], [6.815, 6.511, 16.078], [3.247, 1.3, 18.704], [7.559, 5.295, 19.008], [5.827, 4.244, 21.675], [7.573, 3.12, 21.381], [0.574, 6.91, 22.772], [9.232, 9.329, 19.629], [4.499, 10.072, 16.804], [7.574, 5.647, 21.192], [0.294, 8.697, 18.644], [4.539, 6.198, 15.089], [3.332, 3.793, 14.975], [0.572, 0.401, 21.192], [3.32, 5.265, 12.224], [5.833, 9.496, 21.67], [4.017, 9.783, 18.709], [3.088, 0.15, 15.179], [1.414, 1.292, 11.742], [1.127, 2.918, 18.712], [2.949, 1.986, 10.465], [7.588, 4.135, 17.239], [1.28, 7.096, 14.084], [5.128, 10.038, 12.48], [6.318, 8.143, 14.109], [7.043, 6.165, 14.012], [7.381, 8.553, 19.071], [1.167, 9.874, 14.893], [5.789, 4.454, 19.581], [4.33, 4.912, 17.417], [10.24, 7.12, 11.924], [2.043, 1.612, 16.196], [6.41, 0.811, 16.355], [2.749, 5.691, 14.026], [9.913, 3.013, 16.303], [-0.036, 0.45, 16.078], [10.095, 5.863, 13.687]]}, "run_times": ["melt and quench of 2 cells with the learned potential PET-MAD, 64 runs (164 atoms): 2,049 to 6,253 s each on 4 vCPUs (AMD EPYC, Intel Xeon).", "r²SCAN relaxation in VASP, 128 runs (164 atoms): 1,185 to 4,456 s each on 16 vCPUs (AMD EPYC, Intel Xeon).", "HSE06 single point in VASP, 4 runs (164 atoms): 1,251 to 1,996 s each on 16 vCPUs (AMD EPYC, Intel Xeon)."]}